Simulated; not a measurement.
{"formula": "ScPd2Si", "space_group": "Cmcm", "property": "Bader charges", "method": {"name": "r²SCAN, with Bader's analysis of the density", "program": "our DFT code", "known_error": "In our tests on over 100 crystals, our DFT code's and VASP's mean charges of an element differed by 0.01 e in the median, and by about 0.3 e at most, in perchlorates, where our DFT code's match a calculation with all the electrons."}, "notes": ["A Bader charge is not an oxidation state: in a salt it's usually smaller, and in an alloy it also counts how the atoms share the space.", "Our own script averages the atoms' charges, and gives any maximum of the density on a bond between two like atoms of a non-metal or metalloid to those atoms.", "Electrons between the atoms, as in an electride, count as an atom's unless the density has a maximum there."], "caution": "The crystal's structure or ground state is in some doubt; see the notes after the results.", "values": {"mean_charges_e": {"Sc": 1.65, "Pd": -0.94, "Si": 0.23}, "mean_basin_volumes_Å3": {"Sc": 10.8, "Pd": 19.7, "Si": 13.3}}, "structure": {"cell": {"a": 3.653, "b": 9.874, "c": 7.049}, "sites": [["Sc", "4c", 0, 0.0483, 0.25], ["Pd", "8f", 0, 0.3592, 0.0522], ["Si", "4c", 0, 0.7664, 0.25]], "relaxed_in": "r²SCAN", "starting_structure": "a calculated one from the Open Quantum Materials Database"}, "ground_state": {"method": "r²SCAN", "program": "our DFT code", "energy_above_hull_meV_per_atom": 12, "magnetic_order": "none"}, "notes_on_the_results": {"notes": ["The remaining notes are on the crystal's structure and ground state.", "The crystal lies 12 meV per atom above another structure of this formula, one built by analogy with a form of LuPd₂Si, in space group Pnma."]}, "run_times": {"this_property": ["Our DFT code, r²SCAN single point with Bader charges (8 atoms, 750 k-points): 23 s on 4 vCPUs (AMD EPYC)."]}}